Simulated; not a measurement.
{"material": "amorphous SiO₂/largely crystalline HfO₂ with an oxide layer of 75% Li and 25% Ba", "family": "dipole layers between amorphous silica and largely crystalline hafnia", "design": {"dopant": "Li", "codopant": "Ba", "share": 25}, "added_cations_1e14_per_cm2": {"Ba": 1.81, "Li": 5.44}, "method": "Learned potentials made this structure. NEP89 quenched the two films, and PET-MAD relaxed them, and then, with every mass set to 25 u, melted the middle of the stack at 5000 K, held it at 3200 K for 4.5 ps, cooled it to 1400 K in 9 ps and then to 100 K, and relaxed it. r²SCAN at 500 eV (PAW, Γ point, dipole correction) then relaxed it for up to 12 steps, towards 0.12 eV/Å. Atoms tagged 0 stayed where the potentials put them, and those tagged 2 moved as one body. The undoped stacks' and crystalline oxides' values were calculated beforehand in the DFT code, with the same PAW files. A threshold shift is the vacuum step of a blank, which is the same stack with a layer of HfO₂, less this stack's.", "check_against_measurements": "This method missed its check: for six elements, differences between mean shifts were 0.32 V off, where 0.25 was allowed and predicting no change gives 0.44. That supports a large change's direction, and not its size. The other quantities are unchecked. No measured shift was compared for Ba. No measured shift was compared for Li.", "limits": "There is no silicon channel, gate metal or fixed charge, and the layer was put at the interface by hand. The potentials have no explicit long-range electrostatics. PET-MAD's energies favour large dipoles more than r²SCAN's do, so it probably exaggerates differences between layers. The slab's free faces can set its gap. The melt's height is fixed by an assumed volume for each oxide, which the added thickness mostly repeats.", "note": "This is one small glass. Its step scatters from glass to glass by 0.6 to 1.2 V, depending on the layer, so only the mean of many is a prediction. A state's shares are as the DFT code divides it among the atoms, and another division would give other shares.", "zero_of_the_shifts": "The blank only adds HfO₂ to HfO₂, which should shift nothing, yet its vacuum step lies 0.26 ± 0.05 V from that of the stack with no layer, for an unknown cause. So the zero of these shifts is unsure by about that much, and those from the blank were mostly more negative than the measured ones.", "threshold_shift_of_all_cells_V": {"mean": -1.077, "standard_error": 0.077, "cells": 126, "mean_from_the_stack_with_no_layer": -0.805}, "r2SCAN": {"vacuum_step_hafnia_less_silica_eV": -0.763, "slab_gap_eV": 4.516, "highest_filled_state_shares": {"Si": 0.03, "O": 0.95, "Hf": 0.0, "Li": 0.02, "Ba": 0.01}, "lowest_empty_state_shares": {"Si": 0.06, "O": 0.53, "Hf": 0.3, "Li": 0.07, "Ba": 0.04}, "threshold_shift_V": -0.656, "largest_force_left_eV_per_angstrom": 0.077, "dopants": {"Ba": {"effective_coordination_number": 5.23, "oxygen_bond_angstrom": 2.713, "share_of_its_oxygens_on_Si": 0.42, "share_of_its_oxygens_on_Hf": 0.75}, "Li": {"effective_coordination_number": 2.65, "oxygen_bond_angstrom": 1.928, "share_of_its_oxygens_on_Si": 0.79, "share_of_its_oxygens_on_Hf": 0.43}}, "Si_O_Si_bridges": 43, "oxygens_on_one_Si": 10, "O_O_bonds": 0}, "structure_from_the_learned_potentials": {"cell_angstrom": [10.5, 10.5, 28.0], "elements": "Si O O Si Si Si Si O O Si Si O Si O O O O O O Si O O Si O O O O Si O Si O Si O O O O O O Si O O O Si O Si O Si Si O Si O Si Si O O Si O O O O O O O Si O Si O O O O O O O O O Hf Hf Hf O O O Hf O Hf O Hf O Hf Hf Hf O O O Hf O O Hf Hf O O Hf Hf O O O Hf O O Hf O O Hf O O O O O Hf Hf O O Hf O O Hf O O Hf Hf O O O O O O O O O O O Hf O O O Li Li O Ba Li O Ba Li O O Li Li O", "tags": "0001100000110101011101100110010111110111010011111000110111100100101010101212122222122221221121121121212111221112112121221122122221112112112111221111111111111", "positions_angstrom": [[0.76, 0.581, 5.915], [4.452, 4.374, 8.081], [8.65, 3.185, 6.804], [4.108, 2.572, 11.113], [9.729, 3.472, 10.372], [4.683, 7.5, 6.615], [5.706, 1.906, 6.008], [0.191, 9.733, 6.622], [2.17, 0.05, 5.263], [8.631, 1.666, 6.215], [6.241, 6.817, 10.549], [4.718, 6.595, 10.133], [9.533, 9.768, 7.765], [0.857, 8.794, 15.16], [4.379, 6.017, 6.002], [0.169, 2.149, 10.017], [1.183, 1.844, 6.841], [1.578, 0.087, 11.001], [10.202, 4.417, 11.568], [8.108, 1.24, 11.615], [5.341, 3.475, 5.743], [5.473, 9.905, 9.272], [5.951, 4.554, 12.51], [3.704, 10.429, 7.518], [3.813, 7.754, 7.971], [2.323, 9.93, 13.387], [3.078, 7.5, 14.218], [9.352, 4.511, 7.408], [2.787, 3.875, 6.104], [10.371, 3.212, 15.5], [4.206, 8.718, 5.624], [7.499, 2.561, 14.262], [10.287, 10.016, 9.203], [7.145, 3.946, 13.473], [7.916, 1.364, 13.223], [6.821, 0.393, 11.172], [7.197, 1.58, 5.465], [6.341, 8.295, 11.283], [3.159, 4.425, 9.124], [6.73, 5.574, 11.478], [8.646, 0.603, 7.458], [3.416, 3.948, 10.645], [1.56, 3.396, 7.052], [2.054, 3.38, 8.597], [3.362, 7.235, 9.435], [6.438, 1.845, 15.215], [1.767, 8.318, 13.85], [2.872, 0.123, 12.024], [2.601, 8.246, 10.32], [7.62, 7.162, 7.763], [9.89, 1.242, 5.222], [4.726, 0.668, 8.548], [5.722, 9.746, 10.866], [3.227, 1.723, 12.202], [8.622, 8.436, 7.76], [0.162, 0.584, 10.375], [7.234, 6.838, 9.286], [4.238, 1.603, 9.802], [5.457, 3.129, 11.818], [9.582, 4.357, 9.004], [0.354, 4.46, 6.773], [9.476, 0.348, 11.49], [4.675, 0.869, 5.288], [4.265, 4.461, 6.457], [8.331, 2.665, 10.872], [3.661, 10.243, 5.893], [2.465, 5.873, 9.176], [8.454, 5.859, 7.179], [0.579, 4.641, 15.298], [5.608, 1.663, 7.625], [4.346, 9.984, 11.704], [6.298, 7.531, 6.876], [2.004, 3.382, 17.227], [6.611, 1.624, 22.776], [10.087, 10.313, 17.113], [5.173, 1.623, 21.25], [6.208, 1.673, 17.364], [10.429, 5.118, 21.246], [6.285, 10.372, 20.963], [9.056, 5.117, 22.714], [3.76, 6.878, 20.77], [10.423, 1.622, 21.247], [9.99, 3.278, 17.116], [5.171, 8.624, 21.256], [3.758, 10.376, 20.768], [7.758, 10.371, 22.348], [9.018, 3.363, 20.762], [3.5, 6.896, 18.621], [7.761, 6.87, 22.348], [7.762, 3.368, 22.346], [7.394, 10.408, 17.015], [0.707, 1.837, 15.386], [3.8, 8.628, 22.728], [0.884, 5.193, 17.473], [7.622, 5.15, 19.023], [9.011, 6.873, 20.763], [3.572, 10.36, 18.575], [8.738, 10.337, 18.628], [1.359, 8.623, 22.775], [10.142, 5.069, 19.073], [2.508, 6.873, 22.352], [8.683, 3.379, 18.704], [6.294, 3.371, 20.955], [10.156, 1.617, 19.1], [2.092, 6.79, 17.024], [3.493, 3.382, 18.659], [1.045, 3.37, 20.955], [6.617, 5.119, 22.776], [0.97, 1.538, 17.528], [4.871, 10.48, 17.007], [4.817, 6.742, 17.064], [2.51, 3.37, 22.349], [4.946, 5.388, 13.38], [2.38, 8.63, 18.756], [1.038, 6.872, 20.962], [4.896, 8.628, 18.986], [1.036, 10.374, 20.962], [8.733, 6.916, 18.641], [2.506, 10.374, 22.352], [9.052, 8.622, 22.718], [7.612, 8.621, 18.761], [6.15, 8.559, 17.19], [3.801, 1.623, 22.724], [3.767, 3.369, 20.766], [6.171, 5.146, 17.589], [6.286, 6.873, 20.964], [1.365, 5.12, 22.775], [10.422, 8.623, 21.248], [5.178, 5.12, 21.251], [10.097, 6.898, 17.156], [4.788, 3.535, 17.087], [10.16, 8.626, 19.075], [9.008, 10.373, 20.761], [4.905, 5.14, 19.155], [4.941, 1.658, 19.037], [6.612, 8.622, 22.778], [2.44, 1.573, 18.927], [8.979, 3.097, 14.702], [1.359, 1.626, 22.776], [7.631, 1.62, 18.854], [0.918, 8.586, 17.304], [7.31, 3.478, 17.161], [3.805, 5.121, 22.72], [9.052, 1.617, 22.721], [1.634, 0.176, 15.078], [5.385, 10.441, 15.141], [2.389, 5.165, 18.911], [8.694, 9.526, 14.801], [9.044, 4.442, 13.024], [0.811, 7.705, 12.701], [3.215, 5.06, 15.037], [0.761, 5.986, 11.825], [7.334, 6.787, 17.069], [2.126, 10.418, 17.008], [1.074, 8.572, 11.054], [4.96, 7.581, 14.133], [6.188, 8.738, 15.186]]}, "structure_after_r2SCAN": {"cell_angstrom": [10.5, 10.5, 28.0], "elements": "Si O O Si Si Si Si O O Si Si O Si O O O O O O Si O O Si O O O O Si O Si O Si O O O O O O Si O O O Si O Si O Si Si O Si O Si Si O O Si O O O O O O O Si O Si O O O O O O O O O Hf Hf Hf O O O Hf O Hf O Hf O Hf Hf Hf O O O Hf O O Hf Hf O O Hf Hf O O O Hf O O Hf O O Hf O O O O O Hf Hf O O Hf O O Hf O O Hf Hf O O O O O O O O O O O Hf O O O Li Li O Ba Li O Ba Li O O Li Li O", "tags": "0001100000110101011101100110010111110111010011111000110111100100101010101212122222122221221121121121212111221112112121221122122221112112112111221111111111111", "positions_angstrom": [[0.76, 0.581, 5.915], [4.452, 4.374, 8.081], [8.65, 3.185, 6.804], [4.126, 2.578, 11.1], [9.742, 3.462, 10.363], [4.683, 7.5, 6.615], [5.706, 1.906, 6.008], [0.191, 9.733, 6.622], [2.17, 0.05, 5.263], [8.631, 1.666, 6.215], [6.247, 6.797, 10.533], [4.737, 6.549, 10.094], [9.533, 9.768, 7.765], [0.959, 8.84, 15.16], [4.379, 6.017, 6.002], [0.195, 2.151, 10.0], [1.183, 1.844, 6.841], [1.625, 0.09, 10.953], [10.216, 4.398, 11.566], [8.162, 1.226, 11.607], [5.341, 3.475, 5.743], [5.504, 9.922, 9.263], [6.007, 4.538, 12.478], [3.704, 10.429, 7.518], [3.813, 7.754, 7.971], [2.352, 9.94, 13.346], [3.153, 7.531, 14.189], [9.352, 4.511, 7.408], [2.787, 3.875, 6.104], [10.484, 3.271, 15.466], [4.206, 8.718, 5.624], [7.6, 2.59, 14.244], [10.296, 10.022, 9.189], [7.227, 3.946, 13.416], [8.002, 1.382, 13.213], [6.887, 0.349, 11.189], [7.197, 1.58, 5.465], [6.326, 8.273, 11.26], [3.158, 4.43, 9.12], [6.768, 5.555, 11.436], [8.646, 0.603, 7.458], [3.432, 3.953, 10.635], [1.56, 3.396, 7.052], [2.054, 3.38, 8.597], [3.38, 7.222, 9.437], [6.541, 1.896, 15.209], [1.833, 8.339, 13.842], [2.907, 0.133, 11.994], [2.662, 8.246, 10.344], [7.62, 7.162, 7.763], [9.89, 1.242, 5.222], [4.726, 0.668, 8.548], [5.753, 9.744, 10.857], [3.237, 1.737, 12.184], [8.622, 8.436, 7.76], [0.2, 0.588, 10.357], [7.25, 6.842, 9.281], [4.237, 1.607, 9.79], [5.489, 3.117, 11.792], [9.582, 4.357, 9.004], [0.354, 4.46, 6.773], [9.537, 0.346, 11.491], [4.675, 0.869, 5.288], [4.265, 4.461, 6.457], [8.349, 2.635, 10.828], [3.661, 10.243, 5.893], [2.466, 5.878, 9.166], [8.454, 5.859, 7.179], [0.685, 4.702, 15.255], [5.608, 1.663, 7.625], [4.389, 10.016, 11.689], [6.298, 7.531, 6.876], [2.137, 3.449, 17.198], [6.742, 1.699, 22.75], [10.216, 10.385, 17.088], [5.304, 1.698, 21.224], [6.336, 1.743, 17.361], [10.559, 5.193, 21.22], [6.416, 10.447, 20.937], [9.187, 5.192, 22.688], [3.89, 6.953, 20.745], [10.554, 1.698, 21.221], [10.118, 3.335, 17.081], [5.301, 8.699, 21.23], [3.888, 10.451, 20.742], [7.889, 10.446, 22.322], [9.148, 3.438, 20.737], [3.631, 6.966, 18.594], [7.892, 6.946, 22.322], [7.892, 3.443, 22.32], [7.529, 10.482, 16.998], [0.825, 1.9, 15.348], [3.93, 8.703, 22.702], [1.006, 5.265, 17.452], [7.746, 5.221, 19.008], [9.142, 6.948, 20.738], [3.699, 10.433, 18.548], [8.872, 10.416, 18.606], [1.49, 8.698, 22.749], [10.268, 5.133, 19.043], [2.639, 6.948, 22.327], [8.814, 3.448, 18.681], [6.425, 3.446, 20.929], [10.286, 1.695, 19.07], [2.217, 6.866, 17.012], [3.62, 3.451, 18.633], [1.175, 3.446, 20.929], [6.748, 5.194, 22.75], [1.1, 1.607, 17.501], [5.002, 10.556, 16.989], [4.942, 6.808, 17.034], [2.641, 3.446, 22.323], [5.009, 5.376, 13.348], [2.513, 8.705, 18.742], [1.168, 6.948, 20.936], [5.027, 8.698, 18.959], [1.166, 10.449, 20.936], [8.859, 6.987, 18.619], [2.637, 10.449, 22.326], [9.182, 8.698, 22.692], [7.747, 8.697, 18.735], [6.282, 8.63, 17.183], [3.932, 1.698, 22.698], [3.897, 3.444, 20.741], [6.308, 5.217, 17.573], [6.417, 6.949, 20.938], [1.495, 5.195, 22.749], [10.553, 8.698, 21.222], [5.308, 5.195, 21.225], [10.221, 6.964, 17.135], [4.919, 3.604, 17.071], [10.291, 8.698, 19.051], [9.138, 10.448, 20.735], [5.028, 5.216, 19.127], [5.066, 1.734, 19.016], [6.742, 8.697, 22.752], [2.562, 1.643, 18.903], [9.078, 3.142, 14.675], [1.49, 1.701, 22.751], [7.756, 1.694, 18.842], [1.052, 8.653, 17.299], [7.447, 3.549, 17.141], [3.936, 5.197, 22.694], [9.182, 1.693, 22.695], [1.743, 0.221, 15.064], [5.546, 10.518, 15.141], [2.51, 5.234, 18.878], [8.838, 9.592, 14.809], [9.107, 4.459, 13.043], [0.851, 7.718, 12.718], [3.336, 5.102, 15.072], [0.77, 5.975, 11.895], [7.468, 6.859, 17.053], [2.26, 10.485, 16.981], [1.119, 8.553, 11.072], [5.035, 7.648, 14.158], [6.312, 8.8, 15.179]]}, "run_times": ["melt and quench of 2 cells with the learned potential PET-MAD, 64 runs (157 atoms): 1,957 to 4,808 s each on 4 vCPUs (AMD EPYC, Intel Xeon).", "r²SCAN relaxation, 126 runs (157 atoms): 85 to 944 s each on 16 vCPUs (AMD EPYC, Intel Xeon).", "HSE06 single point, 4 runs (157 atoms): 383 to 562 s each on 16 vCPUs (AMD EPYC)."]}